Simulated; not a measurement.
{"formula": "Zr3AlO", "space_group": "Cmcm", "property": "optical response and colour of a metal", "method": {"name": "r²SCAN", "program": "dft", "known_error": "In our tests on 21 metals, its reflectance near 633 nm missed the measured one by 4 percentage points in the median, but by 19 to 28 in copper, TiN and AuAl₂, and in an earlier test by 38 in VN."}, "notes": ["The spectrum is that of independent particles, without local fields or spin–orbit coupling. The free electrons' damping isn't calculated, but taken as 0.1 eV. The transitions between bands are smeared by 0.1 eV, and their lifetimes, which would smooth peaks and dips, are left out.", "A reflectance is a flat surface's at normal incidence, and the colour is that of its mirror reflection in daylight. They and ε are means over polarisations. The film is free-standing and has that mean ε, and the sunlight is AM1.5G. The sphere is far smaller than the wavelength, and a value for a range is a mean over photon energy.", "The lowest plasmon is taken as the first energy at which ε₁ rises through zero with an ε₂ under 2, or under 5 if that zero is sharp. The strongest peak of energy loss can lie far higher. Over 8 eV ε₁ often grazes zero, so the plasmon can be many eV wide, and another zero could have counted. Its energy hasn't been tested against measurement."], "values": {"unscreened_plasma_energy_of_free_electrons_eV": 3.61, "least_unscreened_plasma_energy_over_polarisations_eV": 1.9, "polarisation_of_plasmon_and_onset": "along a", "lowest_plasmon_eV": 16.24, "interband_onset_eV": null, "reflectance_percent": {"450 nm": 48, "550 nm": 50, "633 nm": 49, "650 nm": 49}, "permittivity_at_633_nm": {"ε1": 4.6, "ε2": 19}, "interband_ε2": {"0.5 eV": 44, "0.75 eV": 38, "1 eV": 26, "1.25 eV": 21, "1.5 eV": 18, "2 eV": 19, "3 eV": 13, "5 eV": 7.5}, "colour_CIELAB": {"L*": 76, "a*": -1, "b*": 2, "C*": 2}, "sunlight_absorbed_by_an_opaque_piece_percent": 46, "daylight_through_a_10_nm_film_percent": 25, "width_of_hyperbolic_range_eV": 0.0, "absorption_of_a_small_sphere_in_water_um2_per_um3": {"400 to 700 nm": 15, "700 to 1350 nm": 6.8}, "mean_interband_ε2_from_800_to_2500_nm": 29}, "structure": {"cell": {"a": 3.388, "b": 11.424, "c": 8.91}, "sites": [["Zr", "4c", 0, 0.0462, 0.25], ["Zr", "8f", 0, 0.3673, 0.046], ["Al", "4c", 0, 0.7447, 0.25], ["O", "4a", 0, 0, 0]], "relaxed_in": "r²SCAN", "starting_structure": "a calculated one from the Alexandria database"}, "ground_state": {"method": "r²SCAN", "program": "dft", "energy_above_hull_meV_per_atom": 3, "magnetic_order": "none"}, "notes_on_the_results": {"notes": ["The free electrons' plasma energy is 3.61 eV (5.1 along a, 1.9 along b and 3.1 along c). The plasmon is given for light polarised along a, where the crystal conducts best. That polarisation's ε₁ first rises through zero at 1.47 eV, but with an ε₂ of 13 that is too damped to count as a plasmon. The lowest zero that is sharp, or has little loss, is the plasmon at 16.24 eV.", "For light polarised along a, the ε₂ of the transitions between bands is already over 1 at 0.3 eV, the lowest energy that is looked at, so no onset is given. A clear window, in which it stays under 1 just above the plasmon, is looked for only where the plasmon lies under 5 eV.", "At 633 nm, depending on the polarisation, it reflects 45% along a, 54% along b and 49% along c, a contrast of 8 points by the unrounded values.", "The absorption of a small sphere of it in water has no strong, clear peak between 0.5 and 5 eV, but rises to 62 μm² per μm³ by 5 eV. The sphere's plasmon needs ε₁ near −3.5 and a small ε₂.", "From 2.33 eV to 3.61 eV, ε₁ is negative for one polarisation and positive for another, and that is the widest of several such stretches. But to count as hyperbolic it has to be larger in size than ε₂ in both, and no such range is 0.05 eV wide. Within that stretch it comes nearest at 2.96 eV, where ε is 1.2 + 14i along a, −1.1 + 14i along b and 0.72 + 12i along c."]}, "run_times": {"this_property": ["r²SCAN single point with independent-particle optics (10 atoms, 432 k-points, 82 empty bands): 27 min on 4 vCPUs (AMD EPYC)."]}}